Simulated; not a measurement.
{"formula": "Eu2Si", "space_group": "Pnma", "property": "Mössbauer parameters", "of": {"nucleus": "151Eu"}, "method": {"name": "r²SCAN", "program": "dft", "known_error": "In our tests its isomer shifts missed 26 measured ones by 1.3 mm/s on average, of a range of 14."}, "notes": ["The parameters are for atoms at rest. Velocities are for the γ ray of 21.54 keV. The coupling is eQVzz, for the ground level's tabulated quadrupole moment Q of +903 mb (Stone, IAEA, INDC(NDS)-0833, 2021). A site's number counts its element's sites in the structure's order.", "The isomer shift is against EuF₃, from the density at the nucleus by a straight line that is fitted to the measured shifts of 26 sites. It spreads the shifts of Eu(II) about half as widely again as they are measured. For Eu(III) it has held only in oxides and a fluoride. Beside Cl and Br, r²SCAN left that ion partly divalent, and its shift 4 mm/s too low. We haven't compared this nucleus's calculated couplings with measured ones.", "Spin–orbit coupling is left out, which can move the gradients at and beside Eu. In our tests it moved some heavy elements' by next to nothing, and Bi's in Bi₂Se₃ by over half.", "The gradients are those of the magnetic state, whose order, uneven filling of the orbitals or slight distortion can give a site a gradient or an asymmetry that the structure's symmetry forbids.", "In a metal, Eu that is really trivalent or of intermediate valence can come out too nearly divalent, with a shift that is several mm/s too low.", "The remaining notes are on the crystal's structure and ground state.", "r²SCAN puts Eu's filled 4f levels too high, which narrows the gap of a compound of divalent Eu or closes it, and its volume can be 5% too small.", "r²SCAN can choose the wrong magnetic order in a metal."], "caution": "The crystal's structure or ground state is in some doubt; see the notes after the results.", "structure": {"cell": {"a": 7.607, "b": 4.901, "c": 9.397}, "sites": [["Eu", "4c", 0.0256, 0.25, 0.1798], ["Eu", "4c", 0.1538, 0.25, 0.5759], ["Si", "4c", 0.246, 0.25, 0.8917]], "relaxed_in": "r²SCAN", "starting_structure": "a measured one from the Crystallography Open Database"}, "values": {"sites": {"Eu1": {"isomer_shift_mm_per_s": -7.7, "quadrupole_coupling_mm_per_s": 7.62, "Vzz_1e21_V_per_m2": 6.07, "asymmetry": 0.24, "Vzz_axis": "towards a neighbouring Si"}, "Eu2": {"isomer_shift_mm_per_s": -6.0, "quadrupole_coupling_mm_per_s": 9.43, "Vzz_1e21_V_per_m2": 7.5, "asymmetry": 0.59, "Vzz_axis": "at 69° to its shortest bond (to Si)"}}, "mean_isomer_shift_mm_per_s": -6.9}, "ground_state": {"method": "r²SCAN", "program": "dft", "energy_above_hull_meV_per_atom": 0, "magnetic_order": "ferromagnetic"}, "notes_on_the_results": {"notes": ["No hyperfine field is given, since in our tests at Eu and Gd its contact part was 3 to 8 times the whole measured field.", "The remaining notes are on the crystal's structure and ground state.", "Its volume ends 5% smaller than in the measured structure from which it began, which is beyond the usual error."]}, "run_times": {"this_property": ["r²SCAN single point with electric field gradients, 2 runs (12 atoms, spin-polarised): 87 s (240 k-points) and 1.9 min (540 k-points) on 16 vCPUs (AMD EPYC)."]}}